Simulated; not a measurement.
{"formula": "C4H7N3O6", "space_group": "P2_1/c", "property": "electric field gradients and quadrupole couplings", "method": {"name": "r²SCAN+rVV10", "program": "dft", "known_error": "In our tests on 74 crystals, 83 quadrupole couplings of various elements lay typically 10% from the measured ones, and within 25% four times in five, though small ones can be far off."}, "notes": ["The gradients are for atoms at rest. Vzz is the tensor's principal value of largest size. A coupling is the size of eQVzz/h, for the isotope's tabulated quadrupole moment Q (Stone, IAEA, INDC(NDS)-0833, 2021). A site's number counts its element's sites in the structure's order.", "Our tests had no ²H, and no ¹⁴N in a molecule. Where water or a CH₃, NH₃ or NH₄ group turns, a measured coupling is an average, and can be far smaller.", "The remaining notes are on the crystal's structure and ground state.", "In a crystal of molecules, the gap in r²SCAN+rVV10 was typically 35 to 45% narrower than by G₀W₀ in our tests."], "values": {"sites": {"C1": {"Vzz_1e21_V_per_m2": -2.73, "asymmetry": 0.77}, "C2": {"Vzz_1e21_V_per_m2": 4.55, "asymmetry": 0.63}, "C3": {"Vzz_1e21_V_per_m2": -3.79, "asymmetry": 0.79}, "C4": {"Vzz_1e21_V_per_m2": 1.9, "asymmetry": 0.18}, "H1": {"Vzz_1e21_V_per_m2": 3.39, "asymmetry": 0.17, "isotope": "2H", "quadrupole_coupling_size_MHz": 0.234, "highest_NQR_line_MHz": 0.186}, "H2": {"Vzz_1e21_V_per_m2": 3.15, "asymmetry": 0.18, "isotope": "2H", "quadrupole_coupling_size_MHz": 0.218, "highest_NQR_line_MHz": 0.173}, "H3": {"Vzz_1e21_V_per_m2": 2.66, "asymmetry": 0.08, "isotope": "2H", "quadrupole_coupling_size_MHz": 0.184, "highest_NQR_line_MHz": 0.142}, "H4": {"Vzz_1e21_V_per_m2": 2.7, "asymmetry": 0.04, "isotope": "2H", "quadrupole_coupling_size_MHz": 0.187, "highest_NQR_line_MHz": 0.142}, "H5": {"Vzz_1e21_V_per_m2": 2.81, "asymmetry": 0.04, "isotope": "2H", "quadrupole_coupling_size_MHz": 0.194, "highest_NQR_line_MHz": 0.148}, "H6": {"Vzz_1e21_V_per_m2": 2.74, "asymmetry": 0.05, "isotope": "2H", "quadrupole_coupling_size_MHz": 0.189, "highest_NQR_line_MHz": 0.144}, "H7": {"Vzz_1e21_V_per_m2": 2.77, "asymmetry": 0.05, "isotope": "2H", "quadrupole_coupling_size_MHz": 0.191, "highest_NQR_line_MHz": 0.146}, "O1": {"Vzz_1e21_V_per_m2": -12.3, "asymmetry": 0.72, "isotope": "17O", "quadrupole_coupling_size_MHz": 7.59, "highest_NQR_line_MHz": 2.1}, "O2": {"Vzz_1e21_V_per_m2": 17.1, "asymmetry": 0.63, "isotope": "17O", "quadrupole_coupling_size_MHz": 10.6, "highest_NQR_line_MHz": 2.97}, "O3": {"Vzz_1e21_V_per_m2": -22.4, "asymmetry": 0.57, "isotope": "17O", "quadrupole_coupling_size_MHz": 13.9, "highest_NQR_line_MHz": 3.94}, "O4": {"Vzz_1e21_V_per_m2": -22.7, "asymmetry": 0.52, "isotope": "17O", "quadrupole_coupling_size_MHz": 14.0, "highest_NQR_line_MHz": 4.02}, "O5": {"Vzz_1e21_V_per_m2": -22.4, "asymmetry": 0.54, "isotope": "17O", "quadrupole_coupling_size_MHz": 13.9, "highest_NQR_line_MHz": 3.96}, "O6": {"Vzz_1e21_V_per_m2": -22.1, "asymmetry": 0.6, "isotope": "17O", "quadrupole_coupling_size_MHz": 13.7, "highest_NQR_line_MHz": 3.86}, "N1": {"Vzz_1e21_V_per_m2": -7.11, "asymmetry": 0.42, "Vzz_axis": "at 80° to the line to its nearest atom, an H", "isotope": "14N", "quadrupole_coupling_size_MHz": 3.52, "highest_NQR_line_MHz": 3.01}, "N2": {"Vzz_1e21_V_per_m2": -2.4, "asymmetry": 0.08, "Vzz_axis": "at 63° to its shortest bond (to O)", "isotope": "14N", "quadrupole_coupling_size_MHz": 1.19, "highest_NQR_line_MHz": 0.915}, "N3": {"Vzz_1e21_V_per_m2": -2.15, "asymmetry": 0.03, "Vzz_axis": "at 62° to its shortest bond (to O)", "isotope": "14N", "quadrupole_coupling_size_MHz": 1.06, "highest_NQR_line_MHz": 0.803}}}, "structure": {"cell": {"a": 12.919, "b": 6.512, "c": 9.505, "beta": 107.88}, "sites": [["C", "4e", 0.0593, 0.2293, 0.08], ["C", "4e", 0.2084, 0.0011, 0.1173], ["C", "4e", 0.304, 0.0196, 0.2578], ["C", "4e", 0.3303, 0.2344, 0.3147], ["H", "4e", -0.0005, 0.2311, 0.7517], ["H", "4e", 0.0464, 0.5593, 0.8961], ["H", "4e", 0.1968, 0.6569, 0.579], ["H", "4e", 0.2214, 0.0994, 0.032], ["H", "4e", 0.2582, 0.1988, 0.8331], ["H", "4e", 0.352, 0.1753, 0.7314], ["H", "4e", 0.3972, 0.2368, 0.4174], ["O", "4e", 0.0723, 0.2099, 0.4642], ["O", "4e", 0.1153, 0.0666, 0.1565], ["O", "4e", 0.2525, 0.7033, 0.3329], ["O", "4e", 0.2852, 0.5502, 0.9939], ["O", "4e", 0.4123, 0.5604, 0.6084], ["O", "4e", 0.4717, 0.6515, 0.839], ["N", "4e", -0.0108, 0.1955, 0.6444], ["N", "4e", 0.2793, 0.622, 0.8737], ["N", "4e", 0.4049, 0.5755, 0.7321]], "relaxed_in": "r²SCAN+rVV10", "starting_structure": "a measured one from the Crystallography Open Database"}, "ground_state": {"method": "r²SCAN+rVV10", "program": "dft", "energy_above_hull_meV_per_atom": 477, "magnetic_order": "none"}, "notes_on_the_results": {"notes": ["By Löwdin's projections, N1's p orbital along the axis of Vzz holds 1.66 electrons, and the two across it 1.29 each on average; N2's p orbital along the axis of Vzz holds 1.14 electrons, and the two across it 1.05 each on average; N3's p orbital along the axis of Vzz holds 1.13 electrons, and the two across it 1.05 each on average. These counts move charge from anions to cations, so they compare only between sites with like neighbours, and to about 0.03 electron. In our tests such counts followed large changes of a gradient, but not always those of about 10%.", "The remaining notes are on the crystal's structure and ground state.", "Its volume ends 5% smaller than in the measured structure from which it began. The calculation leaves out thermal and zero-point expansion."]}, "run_times": {"this_property": ["r²SCAN+rVV10 single point with electric field gradients (80 atoms, 50 k-points): 46 s on 16 vCPUs (Intel Xeon).", "r²SCAN+rVV10 single point (80 atoms, 50 k-points): 60 s on 16 vCPUs (Intel Xeon).", "Together these used 28 vCPU-minutes."]}}